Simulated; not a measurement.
{"formula": "Ti6FeGa2", "space_group": "P-62m", "property": "orbital make-up of the electronic states", "method": {"name": "r²SCAN, with Löwdin's projections of the states", "program": "our DFT code", "known_error": "In our tests on 61 crystals, our DFT code and VASP agreed within 0.05 eV on a centre and 1 point on a share nine times in ten, but another choice of orbitals often changes a share by 10 to 60% of itself, and typically moves a centre by 0.1 eV, or by 0.3 for an early metal's d and 0.7 for a metal's p."}, "notes": ["Our DFT code projects the states on free atoms' orbitals, made orthogonal by Löwdin's method, and our own script averages over energy, so counts and shares are approximate.", "A shell's centre is the mean energy of the middle 80% of its filled states, over all its element's atoms, and its marks are the means around their 10% and 90% points. Its count includes its share of the bonds, so a formally empty shell has one too.", "Energies are from the Fermi level, and states are counted down to −12 eV, or −17 for Ti 3d, Ga 4s and Ga 4p. A shell may have gaps between its marks, so its centre is a mean and needn't be a level. Weight in a distant band can pull a mark far out, and the centre too.", "Densities of states are of both spins, and are converged to about 5%, except beside narrow peaks and in dips. Those at the Fermi level are averaged over about 0.1 eV, so beside a steep edge they take in its tail.", "The rest of the states lies in shells that aren't named, such as most elements' outer s, or in no orbital, as between the atoms. Most metals' empty p shells aren't projected on, so their neighbours' counts and shares take in part of that weight.", "The remaining notes are on the crystal's structure and ground state.", "r²SCAN puts the magnetic metals Cr, Fe and Co too low in energy beside many of their compounds, so one that has been made can seem unstable, most of all where that element is among its competing phases."], "caution": "The crystal's structure or ground state is in some doubt; see the notes after the results.", "structure": {"cell": {"a": 7.333, "c": 3.06}, "sites": [["Ti", "3f", 0.3919, 0, 0], ["Ti", "3g", 0.7486, 0, 0.5], ["Fe", "1a", 0, 0, 0], ["Ga", "2d", "1/3", "2/3", 0.5]], "relaxed_in": "r²SCAN", "starting_structure": "a calculated one from the Alexandria database"}, "values": {"filled_shells": {"Ti 3d": {"electrons_per_atom": 2.9, "centre_eV": -1.33, "lower_mark_eV": -3.3, "upper_mark_eV": -0.2}, "Fe 3d": {"electrons_per_atom": 6.9, "centre_eV": -2.06, "lower_mark_eV": -3.0, "upper_mark_eV": -0.9}, "Ga 4s": {"electrons_per_atom": 1.2, "centre_eV": -6.52, "lower_mark_eV": -8.2, "upper_mark_eV": -3.0}, "Ga 4p": {"electrons_per_atom": 2.7, "centre_eV": -2.32, "lower_mark_eV": -5.2, "upper_mark_eV": -0.7}}, "states_at_the_fermi_level_per_eV_per_atom": 0.96, "mean_states_per_eV_per_atom_in_ranges_from_the_fermi_level": {"−1.5 to 0 eV": 1.16, "−0.3 to 0 eV": 1.2, "0 to 0.3 eV": 0.99, "0 to 1.5 eV": 0.92}, "shares_at_the_fermi_level_percent": {"Ti 3d": 78, "Fe 3d": 7, "Ga 4p": 5, "the rest": 10}, "states_at_the_fermi_level_per_eV_per_atom_of_its_element": {"Ti 3d": 1.13, "Fe 3d": 0.58, "Ga 4s": 0.015, "Ga 4p": 0.2}}, "ground_state": {"method": "r²SCAN", "program": "our DFT code", "energy_above_hull_meV_per_atom": 44, "magnetic_order": "ferrimagnetic"}, "notes_on_the_results": {"notes": ["Within 1.5 eV of the Fermi level the density of states, per eV and atom and averaged over about 0.1 eV, is highest (1.56) at −0.30 eV. It stays above half of that from −1.58 to +0.38 eV, which reaches beyond those 1.5 eV. Within 1.5 eV of the Fermi level it is lowest (0.73) at +0.55 eV.", "The remaining notes are on the crystal's structure and ground state.", "DFT often gives a metal weak moments that the real one lacks, so this one's may not be real."]}, "run_times": {"this_property": ["Our DFT code, r²SCAN single point with density of states, 2 runs (9 atoms, 2,541-point k-mesh for the density of states, spin-polarised): 51 s (432 k-points) and 86 s (1,377 k-points) on 16 vCPUs (AMD EPYC)."]}}